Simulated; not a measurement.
{"formula": "MgGa2Se4", "space_group": "I-4", "property": "large polarons", "method": {"name": "r²SCAN+rVV10, by Fröhlich's model and Feynman's solution of it, from the band masses, the Born charges and the vibrations at Γ, with the response to a field in r²SCAN", "program": "dft", "known_error": "In our tests on six simple semiconductors and halides, the electrons' coupling lay within 20% of the value that follows from measurements in five (listed by Devreese, arXiv:cond-mat/0004497) and was half of it in CuCl (whose measured phonon we took from memory), and holes, edges of d or f bands and compounds of Pb, Bi or Po weren't tested."}, "notes": ["Spin–orbit coupling is left out. Where an edge is made of the levels of Se, other than s levels, it can change that carrier's mass severalfold, and the other values change with the mass.", "Masses are in electron masses, at the polar phonons' energy from each band edge, and α is the Fröhlich coupling. The model leaves out short-range forces, which can trap a carrier whatever its α.", "Here k is in the reciprocal vectors of the cell that is given.", "The remaining notes are on the crystal's structure and ground state.", "The gap in r²SCAN+rVV10 is typically 20 to 30% too narrow, by our tests."], "caution": "The crystal's structure or ground state is in some doubt; see the notes after the results.", "values": {"electron_frohlich_coupling": 0.518, "electron_polaron_binding_meV": 17, "electron_polaron_mass_m_e": 0.23, "hole_frohlich_coupling": 1.7, "hole_polaron_binding_meV": 57, "hole_polaron_mass_m_e": null, "mean_longitudinal_polar_phonon_meV": 33}, "structure": {"cell": {"a": 5.719, "c": 10.741}, "sites": [["Mg", "2a", 0, 0, 0], ["Ga", "2b", 0, 0, 0.5], ["Ga", "2c", 0, 0.5, 0.25], ["Se", "8g", 0.2308, 0.2445, 0.6357]], "relaxed_in": "r²SCAN+rVV10", "starting_structure": "a calculated one, made by putting other elements into a structure from the Materials Project or the Crystallography Open Database and relaxing it with the learned potential PET-OMat"}, "ground_state": {"method": "r²SCAN+rVV10", "program": "dft", "energy_above_hull_meV_per_atom": 0, "magnetic_order": "none"}, "notes_on_the_results": {"notes": ["ε∞ is 5.91 and ε₀ is 8.71, and 1/ε∞ − 1/ε₀, as a mean over directions, is 0.0544. The longitudinal polar modes that screen most lie between 16 and 39 meV.", "Electrons, at Γ: the conductivity mass is 0.21, and α uses ⟨√m⟩² = 0.21. Summed over the polar modes, α is 0.52, and with a mean phonon of 33 meV the length √(ħ/2mω) is 23.6 Å. The polaron is bound by 16.9 meV, and its mass is 0.23.", "Holes, at a point near k = (0.04, 0.01, 0.01): the conductivity mass is 1.1, and α uses ⟨√m⟩² = 2.3, over 2 bands. Summed over the polar modes, α is 1.70, and with a mean phonon of 33 meV the length √(ħ/2mω) is 7.2 Å. The polaron is bound by 56.7 meV, and its mass is 1.5. With the band's anisotropy, the coupling adds to the polaron's mass, to first order, as α = 1.90 would in a round band. The bands' mixing, which is left out, would make the polaron heavier. By direction and band, the masses run from about 0.69 to 11 or more, so one mass stands for them only roughly. The band is no ellipsoid, and by a rough estimate its warping could change the polaron's mass by over a fifth. So the polaron's mass counts as no value.", "Each band within 0.12 eV of an edge is calculated out to 0.4 Å⁻¹ from it, and interpolated smoothly between the calculated directions. The conductivity mass is from the carriers' mean squared speed in those bands, by Boltzmann's weights. Their kT is set to two fifths of the phonons' energy, so that a parabolic band's current would be carried at that energy.", "For the coupling and the range of masses, a band is taken as a parabola in each direction, which understates α and the polaron's mass where it flattens further out. Where it doesn't reach the phonons' energy, the parabola is fitted where it comes nearest to that, and is rough. In the coupling, a split-off band counts by its Boltzmann factor at 300 K, or is left out if it's over 0.04 eV away and flat in some direction. A polaron's mass is the conductivity mass times the factor that Feynman's whole solution gives for the ellipsoid that best fits its band.", "The remaining notes are on the crystal's structure and ground state.", "Learned potentials relaxed some other structures of this formula and put them higher, and DFT didn't calculate them, so one may still be lower."]}, "run_times": {"this_property": ["r²SCAN+rVV10 finite-difference Γ-point phonons with their ground state (7 atoms, 5×5×5 k-mesh): 43 s on 16 vCPUs (AMD EPYC).", "r²SCAN DFPT permittivity and Born charges with their ground state (7 atoms, 5×5×5 k-mesh, further k-points of its own for the field's response): 78 s on 4 vCPUs (Intel Xeon Platinum 8488C).", "r²SCAN+rVV10 single point with band energies, 3 runs (7 atoms, 4×4×4 k-mesh): from 6 s (bands at 1 k-point) to 14 s (bands at 49 k-points) on 4 vCPUs (AMD EPYC), summing to 28 s.", "r²SCAN+rVV10 single point with band energies (7 atoms, 4×4×4 k-mesh, bands at 393 k-points): 14 s on 16 vCPUs (AMD EPYC).", "r²SCAN+rVV10 single point with band energies (7 atoms, 4×4×4 k-mesh, bands at 393 k-points): 1.9 min on 4 vCPUs (Intel Xeon).", "Together these used 30 vCPU-minutes."]}}